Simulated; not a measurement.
{"formula": "Cs2NbSBr5", "space_group": "I4mm", "property": "spin–orbit splittings at the band edges", "method": {"name": "r²SCAN with spin–orbit coupling", "program": "dft", "known_error": "In our tests on 11 semiconductors with no atom heavier than tellurium, r²SCAN's split-off energies were typically 5% under the measured ones (in Carrier and Wei, arXiv:cond-mat/0403409), while its gaps are usually too narrow, and its spin splittings have had only one test against measurement (Sakano et al., arXiv:1205.3005)."}, "notes": ["The bands, and so the gap, were made self-consistent with spin–orbit coupling, with no atom moved.", "Coordinates of k are in the reciprocal axes of the conventional cell.", "The remaining notes are on the crystal's structure and ground state.", "The gap of a halide in r²SCAN+rVV10 is typically 25 to 35% too narrow, by our tests."], "caution": "Some of these results are doubtful; see the notes after them.", "structure": {"cell": {"a": 7.438, "c": 10.81}, "sites": [["Cs", "4b", 0, 0.5, 0], ["Nb", "2a", 0, 0, 0.2253], ["S", "2a", 0, 0, 0.023], ["Br", "2a", 0, 0, 0.4844], ["Br", "8c", 0.2436, 0.2436, 0.2514]], "relaxed_in": "r²SCAN+rVV10", "starting_structure": "a guess, made by putting other elements into another crystal's structure, and relaxing or resizing it with learned potentials"}, "values": {"r²SCAN_gap_without_the_coupling_eV": 1.55, "r²SCAN_gap_with_the_coupling_eV": 1.45, "valence_top_at": "Γ", "conduction_bottom_at": "zone-boundary point k = (0, 0, 1)", "valence_spin_splitting_meV": 0, "valence_spin_splitting_coefficient_α_eV_Å": "under 0.05", "conduction_spin_splitting_meV": 0, "conduction_spin_splitting_coefficient_α_eV_Å": "under 0.05"}, "ground_state": {"method": "r²SCAN+rVV10", "program": "dft", "energy_above_hull_meV_per_atom": 0, "magnetic_order": "none"}, "notes_on_the_results": {"notes": ["Without the coupling, the valence edge at Γ has three levels within 111 meV. With it, the second pair of levels there lies 46 meV lower than the first, and the third 274 meV lower. The closest fit to one threefold level has a split-off energy of 230 meV. That doesn't count as a value, since without the coupling another level lies only 296 meV beyond them, and may be among those pairs.", "Without the coupling, the conduction edge isn't a threefold level that lies clear of the other bands, so it gets no split-off energy.", "Spins at the valence edge: the band's two branches lie within 1 meV of each other. Near Γ they have no splitting that is linear in k, or one with a coefficient under 0.05 eV Å. The fit gives about 0.007, which is too small to be resolved here.", "Spins at the conduction edge: the band's two branches lie within 1 meV of each other. Near the zone-boundary point k = (0, 0, 1) they have no splitting that is linear in k, or one with a coefficient under 0.05 eV Å. The fit gives about 0.011, which is too small to be resolved here."]}, "run_times": {"this_property": ["r²SCAN single point, 2 runs (9 atoms): 8 s (3×3×3 k-mesh) and 14 s (5×5×5 k-mesh) on 4 vCPUs (Intel Xeon).", "r²SCAN single point with band energies, 2 runs (9 atoms, 3×3×3 k-mesh): 8 s (bands at 6 k-points) and 20 s (bands at 43 k-points) on 4 vCPUs (Intel Xeon).", "r²SCAN+SOC single point with band energies (9 atoms, 3×3×3 k-mesh, with a search for the band edges over many further k-points): 28 s on 16 vCPUs (Intel Xeon).", "Together these used 11 vCPU-minutes."]}}